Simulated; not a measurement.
{"formula": "Ca4Al6O12(SO4)", "space_group": "I-4", "property": "refractive index and optical absorption", "method": {"name": "r²SCAN by independent particles, moved to HSE06's gap, without excitons, local fields, phonons or spin–orbit coupling", "program": "dft", "known_error": "In our tests on 54 crystals with direct gaps over 1.2 eV, it missed the refractive index measured below the gap by 3% on average, while Abbe numbers were about a quarter too high, and absorption near the edge was often only half the measured."}, "notes": ["The onsets share the error of HSE06's gap. In our tests on 19 crystals other than halides to which it gave over 6 eV, HSE06 missed the measured gap, mostly an edge of absorption, by 0.65 eV on average, and was usually too narrow.", "The remaining notes are on the crystal's structure and ground state.", "The gap in r²SCAN is typically 20 to 30% too narrow, by our tests."], "values": {"refractive_index_at_long_wavelengths": 1.56, "electronic_permittivity": 2.42, "refractive_index_at_589_nm": 1.57, "birefringence_at_long_wavelengths": 0.003, "birefringence_at_589_nm": 0.003, "abbe_number": 63, "onset_of_direct_absorption_at_1_per_μm_eV": 6.98, "onset_above_band_gap_eV": 0.75, "onset_of_direct_absorption_at_10_per_μm_eV": 7.69, "direct_absorption_at_589_nm_per_μm": 0, "efficiency_of_an_ideal_solar_cell_0.5_μm_thick_by_direct_absorption_percent": 0.0}, "measured": ["Measured on Ca4Al6O12(SO4) (cubic, distorted sodalite type, I4132): refractive index 1.569 (at 589 nm).", "Measured on Ca4Al6(SO4)O12 (ye'elimite, I4132): refractive index 1.568 (at 589 nm).", "Measured on Ca4Al6SO16 (cubic): refractive index 1.568."], "structure": {"cell": {"a": 9.232, "c": 9.31}, "sites": [["Ca", "8g", 0.2032, 0.2689, 0.0317], ["Al", "2a", 0, 0, 0], ["Al", "2b", 0, 0, 0.5], ["Al", "8g", 0.0131, 0.2489, 0.7458], ["S", "2c", 0, 0.5, 0.25], ["O", "8g", 0.0156, 0.3697, 0.1585], ["O", "8g", 0.0283, 0.841, 0.9057], ["O", "8g", 0.0701, 0.1474, 0.5978], ["O", "8g", 0.1477, 0.663, 0.7008]], "relaxed_in": "r²SCAN", "starting_structure": "a calculated one from the Alexandria database"}, "ground_state": {"method": "r²SCAN", "program": "dft", "energy_above_hull_meV_per_atom": 18, "magnetic_order": "none"}, "notes_on_the_results": {"notes": ["Every transition is moved up by 1.10 eV, which makes the least direct gap 6.23 eV, as in HSE06. That is also its band gap.", "The transition across r²SCAN's least direct gap, at Γ, is forbidden or nearly so: its Kane energy 2|p|²/m is under 0.01 eV. The first transition at that point whose mean Kane energy is 1 eV or more lies 0.79 eV higher.", "Direct absorption that is under 1 per μm, but can still matter in a thick piece, begins at the least direct gap of 6.23 eV.", "The polarisations' onsets lie close together: their spread, from where one reaches 1 per μm to where all do, is 0.01 eV.", "Up to 13 eV, the mean ε₂, smoothed, has a peak of 3.3 at 10.1 eV.", "The remaining notes are on the crystal's structure and ground state.", "Another structure of this formula, one from the Materials Project in space group Aem2, lies 8 meV per atom below the crystal."]}, "run_times": {"this_property": ["HSE06 single point with band energies (27 atoms, 16 k-points, bands at 2 k-points): 38 s on 16 vCPUs (AMD EPYC).", "r²SCAN single point with independent-particle optics, 2 runs (27 atoms, 45 k-points): 28 s (1 k-point for the optics, 73 empty bands) and 5.8 min (104 empty bands) on 4 vCPUs (AMD EPYC).", "Together these used 35 vCPU-minutes."]}}